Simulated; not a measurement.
{"formula": "MnWN2", "space_group": "Pbcm", "property": "effective masses", "method": {"name": "r²SCAN without spin–orbit coupling or phonons, as the bare bands' conductivity masses, averaged over each edge's carriers at 300 K", "program": "The DFT code and BoltzTraP2 26.3.1", "known_error": "We have no test on magnets, whose masses depend strongly on the functional."}, "notes": ["A carrier's mass is the harmonic mean over directions.", "The distance to the next band is the least at one k-point, among the states within 0.1 eV of the edge.", "The moments are held in their order, which a real crystal may have lost at 300 K. Another order, even of nearly the same energy, can halve or double a heavy mass.", "The remaining notes are on the crystal's structure and ground state.", "r²SCAN can choose the wrong magnetic order, or give one to a crystal that really has none."], "caution": "Some of these results are doubtful; see the notes after them.", "structure": {"cell": {"a": 2.9, "b": 5.04, "c": 11.113}, "sites": [["Mn", "4c", 0.2087, 0.25, 0], ["W", "4d", 0.2504, 0.2498, 0.25], ["N", "8e", 0.2524, 0.5828, 0.133]], "relaxed_in": "r²SCAN", "starting_structure": "a calculated one from the Alexandria database"}, "values": {"electron_mass_mₑ": 0.88, "electron_masses_by_direction_mₑ": {"along c": 0.63, "along a": 0.77, "along b": 1.9}, "electron_density_of_states_mass_mₑ": 1.4, "effective_density_of_conduction_states_at_300_K_per_cm3": 4.4e+19, "distance_to_the_next_conduction_band_of_its_spin_eV": 0.0, "hole_mass_mₑ": 1.4, "hole_masses_by_direction_mₑ": {"along a": 1.1, "along b": 1.6, "along c": 1.8}, "hole_density_of_states_mass_mₑ": 1.4, "effective_density_of_valence_states_at_300_K_per_cm3": 4e+19, "distance_to_the_next_valence_band_of_its_spin_eV": 0.24}, "ground_state": {"method": "r²SCAN", "program": "dft", "energy_above_hull_meV_per_atom": 0, "magnetic_order": "antiferromagnetic"}, "notes_on_the_results": {"notes": ["The gap of these bands, 0.59 eV, is well under HSE06's, 1.10, but HSE06 can overstate the gaps of such compounds, so either may be the nearer.", "The real crystal may be a metal, without these band edges.", "The magnetic cell is twice as large as the crystal's primitive cell. That folds the bands, so the next band can be the same one, brought from another wavevector.", "The remaining notes are on the crystal's structure and ground state.", "The crystal's relaxation began in space group P6_3/mmc with 8 atoms in the primitive cell, and didn't keep that symmetry.", "A non-collinear magnetic order, of which none was calculated, is likely to be lower.", "Without a U, the gap in r²SCAN of a compound with moments on an open d shell can be several times too narrow."]}, "run_times": {"this_property": ["r²SCAN single point with band energies, 6 runs (32 atoms, 500 k-points, spin-polarised): from 44 s (bands at 40 k-points) to 2.8 min (bands at 320 k-points) on 16 vCPUs (AMD EPYC), summing to 9.8 min.", "BoltzTraP2, band interpolation and Boltzmann transport (32 atoms, 12 bands, 507 irreducible k-points): 16 s on 4 vCPUs (AMD EPYC).", "Together these used 2.6 vCPU-hours."]}}